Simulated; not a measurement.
{"formula": "CrFe2Zn", "space_group": "Cmm2", "property": "optical response and colour of a metal", "method": {"name": "r²SCAN", "program": "dft", "known_error": "In our tests on 21 metals, its reflectance near 633 nm missed the measured one by 4 percentage points in the median, but by 19 to 28 in copper, TiN and AuAl₂, and in an earlier test by 38 in VN."}, "notes": ["The spectrum is that of independent particles, without local fields or spin–orbit coupling. The free electrons' damping isn't calculated, but taken as 0.1 eV. The transitions between bands are smeared by 0.1 eV, and their lifetimes, which would smooth peaks and dips, are left out.", "A reflectance is a flat surface's at normal incidence, and the colour is that of its mirror reflection in daylight. They and ε are means over polarisations. The film is free-standing and has that mean ε, and the sunlight is AM1.5G. The sphere is far smaller than the wavelength, and a value for a range is a mean over photon energy.", "These are the figures of the magnetic order that is given, and can change much with that order. The plasma energy and colour can be far off if the moments are false.", "The lowest plasmon is taken as the first energy at which ε₁ rises through zero with an ε₂ under 2, or under 5 if that zero is sharp. The strongest peak of energy loss can lie far higher. Over 8 eV ε₁ often grazes zero, so the plasmon can be many eV wide, and another zero could have counted. Its energy hasn't been tested against measurement.", "The remaining notes are on the crystal's structure and ground state.", "r²SCAN puts the magnetic metals Cr, Fe and Co too low in energy beside many of their compounds, so one that has been made can seem unstable, most of all where that element is among its competing phases.", "r²SCAN can give a metal moments that are too large, or that the real one lacks, and can choose the wrong order."], "caution": "The crystal's structure or ground state is in some doubt; see the notes after the results.", "values": {"unscreened_plasma_energy_of_free_electrons_eV": 4.14, "least_unscreened_plasma_energy_over_polarisations_eV": 2.62, "polarisation_of_plasmon_and_onset": "along b", "lowest_plasmon_eV": 16.08, "interband_onset_eV": null, "reflectance_percent": {"450 nm": 55, "550 nm": 59, "633 nm": 59, "650 nm": 60}, "permittivity_at_633_nm": {"ε1": -2.0, "ε2": 26}, "interband_ε2": {"0.5 eV": 75, "0.75 eV": 66, "1 eV": 47, "1.25 eV": 39, "1.5 eV": 33, "2 eV": 26, "3 eV": 18, "5 eV": 7.5}, "plasmonic_quality_−ε1/ε2_at_633_nm": 0.08, "colour_CIELAB": {"L*": 81, "a*": 0, "b*": 3, "C*": 3}, "sunlight_absorbed_by_an_opaque_piece_percent": 37, "daylight_through_a_10_nm_film_percent": 18, "width_of_hyperbolic_range_eV": 0.0, "absorption_of_a_small_sphere_in_water_um2_per_um3": {"400 to 700 nm": 12, "700 to 1350 nm": 4.0}, "mean_interband_ε2_from_800_to_2500_nm": 50}, "structure": {"cell": {"a": 2.956, "b": 3.962, "c": 8.192}, "sites": [["Cr", "2a", 0, 0, 0], ["Fe", "2a", 0, 0, 0.4838], ["Fe", "2b", 0, 0.5, 0.2412], ["Zn", "2b", 0, 0.5, 0.7403]], "relaxed_in": "r²SCAN", "starting_structure": "a calculated one from the Alexandria database"}, "ground_state": {"method": "r²SCAN", "program": "dft", "energy_above_hull_meV_per_atom": 201, "magnetic_order": "ferrimagnetic", "kind_of_order_is_decided_in_this_method": false}, "notes_on_the_results": {"notes": ["The free electrons' plasma energy is 4.14 eV (4.6 along a, 4.8 along b and 2.6 along c). The plasmon is given for light polarised along b, where the crystal conducts best. That polarisation's ε₁ first rises through zero at 1.80 eV, but with an ε₂ of 28 that is too damped to count as a plasmon. The lowest zero that is sharp, or has little loss, is the plasmon at 16.08 eV.", "For light polarised along b, the ε₂ of the transitions between bands is already over 1 at 0.3 eV, the lowest energy that is looked at, so no onset is given. A clear window, in which it stays under 1 just above the plasmon, is looked for only where the plasmon lies under 5 eV.", "The absorption of a small sphere of it in water has no strong, clear peak between 0.5 and 5 eV, but rises to 71 μm² per μm³ by 5 eV. The sphere's plasmon needs ε₁ near −3.5 and a small ε₂.", "From 0.3 eV, the lowest energy that is looked at, to 0.95 eV, ε₁ is negative for one polarisation and positive for another, and that is the widest of several such stretches. But to count as hyperbolic it has to be larger in size than ε₂ in both, and no such range is 0.05 eV wide. Within that stretch it comes nearest at 0.58 eV, where ε is −36 + 75i along a, −32 + 82i along b and 37 + 77i along c.", "The remaining notes are on the crystal's structure and ground state.", "The magnetic order is undecided, since the lowest states are too close to rank with confidence."]}, "run_times": {"this_property": ["r²SCAN single point with independent-particle optics (4 atoms, 4,232 k-points, 2,116-point k-mesh for the optics, 65 bands, k·p interpolation between the k-points, spin-polarised): 2.5 min on 16 vCPUs (Intel Xeon)."]}}